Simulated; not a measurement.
{"formula": "Zn2AlO2N", "space_group": "Cmc2_1", "property": "band gap", "method": {"name": "HSE06, without phonons or spin–orbit coupling, but for the values that name the coupling", "program": "dft", "known_error": "In our tests on 150 semiconductors to which it gave 1 to 4 eV, HSE06 missed the measured gap by 0.3 eV on average, and was up to about 1 eV too narrow in ionic ones."}, "structure": {"cell": {"a": 9.463, "b": 5.531, "c": 5.169}, "sites": [["Zn", "8b", 0.1594, 0.1751, 0], ["Al", "4a", 0, 0.3406, 0.4963], ["O", "8b", 0.1551, 0.1761, 0.6045], ["N", "4a", 0, 0.3548, 0.1405]], "relaxed_in": "r²SCAN", "starting_structure": "a calculated one from the Alexandria database"}, "values": {"band_gap_eV": 3.31, "gap_type": "direct", "valence_top_at": "Γ", "conduction_bottom_at": "Γ", "least_direct_gap_eV": 3.31, "band_gap_with_spin_orbit_eV": 3.3}, "ground_state": {"method": "r²SCAN", "program": "dft", "energy_above_hull_meV_per_atom": 10, "band_gap_eV": 2.3, "magnetic_order": "none"}, "notes_on_the_results": {"notes": ["The gap with spin–orbit coupling is HSE06's, less the 0.01 eV that the coupling takes from the gap in r²SCAN on this structure."]}, "run_times": {"this_property": ["HSE06 single point with band energies (12 atoms, 105 k-points, bands at 4 k-points): 28 s on 16 vCPUs (AMD EPYC).", "r²SCAN+SOC single point with band energies (12 atoms, 72 k-points, with a search for the band edges over many further k-points): 20 s on 16 vCPUs (AMD EPYC).", "Together these used 13 vCPU-minutes.", "Of these, the runs added for a study of the band edges with spin–orbit coupling (methods run: r²SCAN+SOC) used 5.3 vCPU-minutes.", "A calculation may also rest on runs that weren't added for it."]}}